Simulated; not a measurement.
{"formula": "TlSe", "space_group": "I4/mcm", "property": "relaxed structure and ground state", "method": {"name": "vdW-DF2", "program": "VASP 6.6.1", "in_general": "The crystal is relaxed with density functional theory in VASP, a plane-wave PAW code, using vdW-DF2, a nonlocal van der Waals functional, with spin. DFT starts from a learned potential's guess (PET-MAD or PET-OMat) where that lies near the starting structure, and from the starting structure too where the guess goes far. A few collinear magnetic orders are tried wherever a moment survives, and the relaxation keeps the starting symmetry unless such an order lowers it. All this is at 0 K, for perfectly ordered crystals, without zero-point energy, spin–orbit coupling or a Hubbard U. VASP gives the energies, forces and stresses, and our own optimiser moves the atoms and the cell, with the stress corrected for the finite cutoff.", "caveats": ["Spin–orbit coupling, which is left out, may narrow or close this gap. In our tests on 202 insulators with thallium, pooled over methods from PBE and r²SCAN to hybrids and G₀W₀, it took 0.15 eV off the gap in the median, and up to 1.0."]}, "structure": {"cell": {"a": 8.508, "c": 7.445}, "sites": [["Tl", "4a", 0, 0, 0.25], ["Tl", "4b", 0, 0.5, 0.25], ["Se", "8h", 0.1779, 0.6779, 0]], "relaxed_in": "vdW-DF2", "starting_structure": "a measured one from the Crystallography Open Database", "before_relaxation": {"space_group": "I4/mcm", "cell": {"a": 8.02, "c": 6.971}, "sites": [["Tl", "4a", 0, 0, 0.25], ["Tl", "4b", 0, 0.5, 0.25], ["Se", "8h", 0.1784, 0.6784, 0]]}}, "values": {"volume_Å3_per_atom": 33.68, "density_g_per_cm3": 6.99, "formation_energy_eV_per_atom": -0.288, "band_gap_eV": 0.16, "least_direct_gap_eV": 0.62, "magnetic_order": "none"}, "measured": ["Measured at an unlisted temperature: a = 8.020 Å and c = 6.971 Å (Bradtmöller et al., Zeitschrift für anorganische und allgemeine Chemie 620, 1073, 1994; COD 1523293). The relaxed volume is 20.2% larger. In the measured cell, the relaxed fractional coordinates put every atom within 0.01 Å of its measured place."], "notes_on_the_results": {"notes": ["Relaxed TlSe: space group I4/mcm, 8 atoms in the primitive cell, 33.68 Å³ per atom, 6.99 g/cm³", "Neighbours: Tl1 has 8 Se at 3.64 Å and 2 Tl at 3.72 Å. Tl2 has 4 Se at 2.84 Å [TlSe₄ tetrahedron, angles 98 to 115°]. Se has 6 Tl (2 at 2.84 and 4 at 3.64 Å, the nearest two 82° apart).", "Formation energy: −0.288 eV per atom, from hcp Tl (space group P6_3/mmc) and trigonal Se (space group P3_121).", "Magnetism: no moments survive from a start with parallel spins.", "Band gap (vdW-DF2): 0.16 eV, indirect, from the zone-boundary point k = (1, 0, 0) to a point near k = (0.5, 0.5, 0.26). The least direct gap is 0.62 eV, at a point near k = (0.5, 0.5, 0.23). Spin–orbit coupling, which is left out, may narrow or close this gap. In our tests on 202 insulators with thallium, pooled over methods from PBE and r²SCAN to hybrids and G₀W₀, it took 0.15 eV off the gap in the median, and up to 1.0. Here k is in the reciprocal axes of the conventional cell."]}, "run_times": {"this_calculation": ["VASP, vdW-DF2 single point (8 atoms, 3×3×3 k-mesh, spin-polarised, light settings): 33 s on 16 vCPUs (Intel Xeon).", "The learned potential PET-OMat, finite-difference Hessian to precondition DFT's relaxation, 2 runs (8 atoms): 10 to 12 s each on 4 vCPUs (AMD EPYC).", "VASP, vdW-DF2 relaxation, 2 runs (8 atoms): 1.9 min (72 k-points, 3 steps) and 2.1 min (45 k-points, 4 steps) on 16 vCPUs.", "VASP, vdW-DF2 single point with band energies (8 atoms, 72 k-points, bands at 84 k-points): 2.5 min on 16 vCPUs (Intel Xeon).", "Together these used 1.9 vCPU-hours."]}}